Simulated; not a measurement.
{"material": "amorphous Al₅₈Si₂₅P₁₇ oxide", "family": "silicate glasses and oxynitrides", "design": {"base": "Al", "second": "P", "second_percent": 17, "third": "Si", "third_percent": 25, "fourth": null, "fourth_percent": 0, "nitrogen": 0}, "nominal_atomic_percent": {"Al": 20.75, "O": 64.22, "P": 6.08, "Si": 8.94}, "method": "One cell of this glass, which learned potentials quenched from the melt and DFT then relaxed. One cell's values scatter about the glass's. Springs kept the hot anions from pairing. So fast a quench leaves more disorder than a real glass has, and the composition may really crystallise or unmix. VASP then calculated the cells in r²SCAN+rVV10 at one k-point, without spin. A cell counts as relaxed if no force is over 0.15 eV/Å. A learned potential proposes how the ions follow a strain or a field, and directions in which it slides are pinned. That can leave one cell's modulus a fifth too high. The moduli are Voigt's averages, an upper bound. Neighbours are counted within 1.32 times the cation's usual distance to its three nearest anions, and their means are over the cations. The mean bond length averages each kind of bond's median. The formation energy is from the elements' crystals and molecules, whose runs had their own cutoff and k-meshes, with no correction. The electrons' responses are plain r²SCAN's. The spectrum is of independent electrons on a finer mesh, with the empty bands raised by HSE06's shift. Tauc's line is fitted where α is 30,000 to 200,000 per cm, and no gap is given where it ends well below the cells' lowest transitions. The index is at 633 nm, from ε∞ in a finite field, with that spectrum's dispersion.", "check_against_measurements": {"summary": "Against measurements on dense films and bulk glasses of oxides and oxynitrides, this method's mean error, and its root-mean-square error in a change, were: density 1% low and 5% (45 cases); Young's modulus 18% low and 21% (29 cases); index 1% high and 3% (34 cases); dielectric constant κ 3% low and 37% (76 cases); Tauc gap 13% low and 23% (31 cases, and 1 with no value). Over amorphous materials of all sorts, they were 1% high and 2% for 50 bond lengths, and 1% high and 13% for 53 coordination numbers. No formation energy or thermal conductivity was compared.", "properties": {"density": {"bar": "met", "least_change_taken_as_resolved": "12%"}, "Young's modulus": {"bar": "missed, with an error in a change of 21% (23% among films), against a bar of 11% and 64% for predicting no change", "least_change_taken_as_resolved": "26%"}, "refractive index": {"bar": "missed, with an error in a change of 4.1% among films, against a bar of 3.5% and 19% for predicting no change", "least_change_taken_as_resolved": "7%"}, "dielectric constant κ": {"bar": "missed, with an error in a change of 37% (45% among films), against a bar of 15% and 90% for predicting no change", "least_change_taken_as_resolved": "45%"}, "Tauc gap": {"bar": "missed, with an error in a change of 23%, against a bar of 9% and 39% for predicting no change", "least_change_taken_as_resolved": "26%"}, "mean bond length": {"bar": "missed, with an error in a change of 2.7% among films, against a bar of 2% and 22% for predicting no change", "least_change_taken_as_resolved": "4%"}, "mean coordination number": {"bar": "missed, with an error in a change of 13% (15% among films), against a bar of 10% and 69% for predicting no change", "least_change_taken_as_resolved": "17%"}}}, "atoms_in_the_cell": {"Al": 22, "O": 66, "P": 6, "Si": 9}, "density_g_per_cm3": 2.749, "youngs_modulus_gpa": 100.846, "mean_coordination": 4.216, "mean_bond_length_angstrom": 1.711, "formation_energy_ev_per_atom": -2.993, "bulk_modulus_gpa": 70.513, "shear_modulus_gpa": 39.966, "failures": [], "structure_from_the_learned_potential": {"cubic_cell_side_angstrom": 10.799, "positions_angstrom": {"Al": [[7.727, 3.609, 7.702], [7.481, 5.457, 9.955], [5.025, 4.69, 0.938], [10.705, 3.338, 0.792], [7.892, 1.885, 10.544], [8.074, 9.256, 6.281], [7.85, 4.799, 4.769], [7.873, 2.221, 2.875], [10.428, 4.971, 3.761], [10.01, 7.236, 0.257], [4.95, 4.852, 3.641], [0.163, 8.629, 5.667], [4.933, 9.132, 6.352], [0.472, 0.246, 1.337], [3.869, 7.495, 2.097], [1.074, 7.551, 8.303], [3.512, 1.029, 7.78], [6.822, 6.504, 6.809], [1.215, 5.56, 6.257], [6.399, 0.034, 8.414], [8.434, 4.623, 1.459], [5.257, 2.042, 1.65]], "O": [[1.05, 5.154, 4.632], [4.828, 10.577, 7.547], [9.147, 8.695, 10.662], [0.167, 8.243, 3.938], [6.992, 1.646, 4.238], [4.662, 0.738, 2.58], [2.273, 0.612, 8.98], [7.636, 7.411, 2.444], [6.408, 7.464, 0.216], [9.568, 3.75, 4.881], [3.257, 7.634, 0.497], [5.237, 5.818, 6.966], [0.856, 10.275, 5.55], [10.307, 4.531, 2.069], [7.836, 4.048, 3.02], [2.671, 0.435, 4.132], [9.628, 10.413, 1.67], [4.622, 1.807, 5.113], [8.844, 5.974, 0.353], [9.14, 6.16, 4.133], [6.74, 2.468, 6.75], [8.912, 4.774, 8.914], [0.934, 7.289, 6.569], [4.84, 2.902, 0.099], [4.275, 5.39, 10.321], [7.096, 6.746, 8.72], [10.547, 6.676, 9.329], [6.079, 4.05, 4.814], [9.619, 8.743, 6.741], [2.288, 6.676, 9.068], [7.003, 1.798, 1.373], [2.384, 1.204, 6.481], [7.869, 5.01, 6.597], [4.847, 3.553, 2.441], [4.061, 5.881, 4.718], [4.721, 5.937, 2.238], [9.498, 1.449, 6.11], [0.243, 4.877, 7.631], [0.316, 4.303, 10.101], [8.163, 8.859, 4.569], [2.853, 5.41, 6.792], [7.31, 9.723, 1.242], [6.556, 8.398, 6.724], [10.613, 0.502, 8.286], [0.615, 10.384, 10.493], [1.292, 9.807, 2.284], [8.589, 0.286, 10.34], [6.381, 1.467, 9.492], [0.323, 7.561, 1.557], [2.398, 7.72, 3.039], [8.684, 2.25, 8.525], [9.464, 1.673, 3.329], [4.643, 7.722, 9.062], [0.801, 1.896, 4.745], [1.193, 9.262, 8.382], [6.791, 4.754, 0.645], [8.952, 3.112, 0.478], [3.818, 7.767, 6.311], [6.913, 6.509, 4.878], [7.924, 10.748, 7.396], [6.628, 9.423, 9.338], [5.199, 8.594, 2.338], [0.746, 1.92, 1.173], [4.268, 2.483, 8.295], [6.523, 3.978, 9.014], [4.881, 9.997, 4.864]], "P": [[1.054, 8.349, 2.689], [3.988, 6.224, 6.206], [10.426, 5.085, 8.999], [8.69, 9.964, 0.577], [0.991, 10.604, 9.059], [1.668, 0.712, 5.251]], "Si": [[3.587, 6.807, 9.97], [9.972, 2.173, 4.749], [5.378, 2.821, 9.361], [6.096, 2.464, 5.282], [6.559, 8.299, 1.608], [6.174, 7.924, 9.47], [9.203, 1.009, 7.62], [4.337, 0.502, 4.121], [8.011, 7.379, 4.012]]}}, "structure_relaxed_by_dft": {"cubic_cell_side_angstrom": 10.805, "positions_angstrom": {"Al": [[7.74, 3.613, 7.71], [7.491, 5.452, 9.957], [5.029, 4.696, 0.936], [10.714, 3.345, 0.796], [7.897, 1.895, 10.55], [8.084, 9.262, 6.296], [7.854, 4.802, 4.767], [7.885, 2.213, 2.878], [10.431, 4.972, 3.763], [10.005, 7.244, 0.255], [4.948, 4.855, 3.638], [0.165, 8.631, 5.662], [4.944, 9.137, 6.36], [0.466, 0.247, 1.341], [3.869, 7.498, 2.093], [1.056, 7.55, 8.307], [3.516, 1.015, 7.794], [6.828, 6.505, 6.815], [1.21, 5.564, 6.257], [6.409, 0.035, 8.425], [8.437, 4.629, 1.46], [5.262, 2.048, 1.647]], "O": [[1.05, 5.159, 4.63], [4.84, 10.58, 7.559], [9.146, 8.705, 10.671], [0.167, 8.236, 3.935], [6.998, 1.654, 4.242], [4.674, 0.742, 2.578], [2.277, 0.585, 8.983], [7.64, 7.422, 2.448], [6.401, 7.479, 0.222], [9.577, 3.748, 4.887], [3.265, 7.656, 0.493], [5.237, 5.826, 6.965], [0.868, 10.265, 5.533], [10.306, 4.539, 2.069], [7.848, 4.042, 3.021], [2.679, 0.434, 4.128], [9.625, 10.427, 1.666], [4.625, 1.814, 5.113], [8.842, 5.981, 0.351], [9.142, 6.158, 4.129], [6.75, 2.478, 6.753], [8.918, 4.779, 8.912], [0.928, 7.292, 6.569], [4.849, 2.91, 0.098], [4.269, 5.402, 10.334], [7.092, 6.744, 8.727], [10.546, 6.673, 9.335], [6.083, 4.057, 4.806], [9.634, 8.753, 6.747], [2.28, 6.689, 9.071], [7.011, 1.803, 1.374], [2.404, 1.159, 6.482], [7.867, 5.009, 6.599], [4.858, 3.56, 2.439], [4.062, 5.875, 4.722], [4.726, 5.944, 2.239], [9.509, 1.433, 6.111], [0.246, 4.883, 7.636], [0.307, 4.303, 10.103], [8.169, 8.869, 4.581], [2.852, 5.429, 6.793], [7.313, 9.73, 1.243], [6.565, 8.401, 6.73], [10.624, 0.506, 8.296], [0.603, 10.402, 10.503], [1.278, 9.807, 2.284], [8.577, 0.29, 10.347], [6.39, 1.472, 9.495], [0.318, 7.571, 1.551], [2.393, 7.721, 3.026], [8.694, 2.255, 8.529], [9.478, 1.669, 3.333], [4.643, 7.727, 9.061], [0.81, 1.883, 4.766], [1.166, 9.257, 8.403], [6.794, 4.759, 0.643], [8.959, 3.121, 0.472], [3.825, 7.774, 6.306], [6.92, 6.514, 4.885], [7.927, 10.754, 7.402], [6.637, 9.43, 9.344], [5.196, 8.599, 2.354], [0.746, 1.923, 1.185], [4.265, 2.476, 8.304], [6.533, 3.979, 9.021], [4.891, 10.009, 4.879]], "P": [[1.049, 8.35, 2.685], [3.991, 6.232, 6.205], [10.431, 5.085, 9.002], [8.688, 9.975, 0.575], [0.985, 10.603, 9.07], [1.68, 0.697, 5.249]], "Si": [[3.582, 6.82, 9.971], [9.986, 2.168, 4.755], [5.382, 2.826, 9.363], [6.1, 2.472, 5.286], [6.557, 8.31, 1.618], [6.176, 7.931, 9.476], [9.213, 1.008, 7.627], [4.348, 0.503, 4.121], [8.018, 7.386, 4.018]]}}, "run_times": ["melt and quench on the learned potential PET-MAD-S 1.6 (with VASP's single points, to correct its pressure), 6 runs (98 to 103 atoms): 2,869 to 6,097 s each on 4 vCPUs (AMD EPYC, Intel Xeon).", "r²SCAN+rVV10 relaxation in VASP, 6 runs (98 to 103 atoms): 229 to 403 s each on 16 vCPUs (AMD EPYC, Intel Xeon).", "r²SCAN response to a field in VASP, 4 runs (98 to 103 atoms): 937 to 1,856 s each on 16 vCPUs (AMD EPYC).", "r²SCAN+rVV10 force constants in VASP, 4 runs (98 to 103 atoms): 522 to 948 s each on 16 vCPUs (AMD EPYC, Intel Xeon).", "r²SCAN+rVV10 elastic constants in VASP, 6 runs (98 to 103 atoms): 770 to 1,216 s each on 16 vCPUs (AMD EPYC, Intel Xeon).", "HSE06 levels in VASP, 4 runs (98 to 103 atoms): 90 to 181 s each on 16 vCPUs (AMD EPYC, Intel Xeon).", "r²SCAN optical spectrum in VASP, 4 runs (98 to 103 atoms): 374 to 911 s each on 16 vCPUs (AMD EPYC, Intel Xeon)."]}